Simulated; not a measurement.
{"formula": "SrGe4O9", "space_group": "P321", "property": "vacancy", "of": {"defect": "Ge vacancy", "charge": 0}, "method": {"name": "r²SCAN supercell, relaxed in a fixed cell", "program": "dft", "known_error": "In 25 pure metals the vacancy's energy was 0.3 eV from the measured one on average and up to 1.1 eV off, and five vacancies other than O's in compounds with a gap were 0.2 to 1.1 eV too low; no alloy or metallic compound was checked, and of magnetic compounds only two oxides, whose O vacancies were 0.3 and 0.9 eV too high."}, "notes": ["Those differ slightly, which adds to the error of any difference between the runs, and can by itself fail a check.", "Only the neutral defect was calculated, though in a crystal with a gap a charged one may cost less.", "An element's sites are numbered in the order in which the structure lists them.", "The remaining notes are on the crystal's structure and ground state.", "The gap in r²SCAN is typically 20 to 30% too narrow, by our tests."], "values": {"formation_energy_with_its_atom_put_in_its_element_eV": null, "element_as": null, "change_of_net_moment_muB": null}, "structure": {"cell": {"a": 11.376, "c": 4.77}, "sites": [["Sr", "3e", 0.3273, 0, 0], ["Ge", "1a", 0, 0, 0], ["Ge", "2d", "1/3", "2/3", 0.1077], ["Ge", "3f", 0.8204, 0, 0.5], ["Ge", "6g", 0.1499, 0.659, 0.6008], ["O", "3f", 0.5111, 0, 0.5], ["O", "6g", 0.0608, 0.1545, 0.237], ["O", "6g", 0.1101, 0.785, 0.7057], ["O", "6g", 0.1799, 0.5776, 0.8787], ["O", "6g", 0.2499, 0.5106, 0.3287]], "relaxed_in": "r²SCAN", "starting_structure": "a measured one from the Crystallography Open Database"}, "ground_state": {"method": "r²SCAN", "program": "dft", "energy_above_hull_meV_per_atom": 0, "magnetic_order": "none"}, "notes_on_the_results": {"notes": ["Its energy isn't settled. One Sr lies 8.7 Å away, about as far as the supercell reaches, yet its bond to one O, which is 7.0 Å from the defect, goes from 2.99 to 3.27 Å. So the distortion may be that of the defect and its copies together, and a lone one's may differ. In a supercell of 126 atoms that repeats every 11.4 Å, the calculation gave 8.60 eV for the vacancy on Ge4, against Ge (space group Fd-3m). A lone vacancy's energy in this crystal may be very different, so nothing here counts as a value. A learned potential (PET-OMat) gave DFT its first guess. 18 further starting structures for DFT, on three of the sites, had a new bond or two between the vacancy's anions. Those gave no clearly lower form."]}, "run_times": {"this_property": ["The learned potential PET-OMat, relaxations of a supercell with a vacancy (125 atoms, 4 defect positions): 9.1 min on 16 vCPUs (AMD EPYC).", "r²SCAN relaxation in a fixed cell, 35 runs (125 atoms, 9 k-points): from 87 s (10 steps) to 11 min (34 steps) on 16 vCPUs, summing to 2.8 h.", "r²SCAN relaxation in a fixed cell (126 atoms, 9 k-points, 9 steps): 7 s on one H100 GPU.", "r²SCAN single point, 57 runs: from 23 s (42 atoms, 54 k-points) to 13 min (125 atoms, 9 k-points, spin-polarised) on 16 vCPUs, summing to 2.4 h.", "r²SCAN single point, 8 runs (125 atoms, 9 k-points, spin-polarised): 5 to 7 s each on one H100 GPU, summing to 47 s.", "r²SCAN single point, 4 runs (125 atoms, 9 k-points): from 3.2 min to 3.8 min (both of those: spin-polarised) on 4 vCPUs (Intel Xeon), summing to 14 min.", "r²SCAN single point, 3 runs (125 atoms, 9 k-points, spin-polarised): 9.1 to 19 min each on 16 vCPUs (AMD EPYC), summing to 46 min.", "r²SCAN single point (125 atoms, 9 k-points, spin-polarised): 25 s on one H100 GPU.", "Together these used 99 vCPU-hours and 78 s of an H100.", "Its runs, timed or not, include those on the perfect crystal, but not any shared ones behind its element's energy."]}}